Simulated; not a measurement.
{"subject": "Segregation of B as an interstitial to the coincidence interface of B20 CoSi(001) with O-terminated α-quartz SiO2(0001)", "series": ["Guests as interstitials at the coincidence interface of B20 CoSi(001) with O-terminated α-quartz SiO2(0001), in which the guest changes", "B as an interstitial at the interfaces of CoSi (B20), in which the other material or the faces that meet changes"], "method": "Plane-wave PAW r²SCAN, at a cutoff of 540 eV, with no spin–orbit coupling, zero-point energy or entropy. The periodic cell has 281 sites and one guest for every 1.54 nm² of the interface, 8.8 Å from its images. Its size is fixed, and its second interface, whose atoms are held, is 11.4 Å away across the CoSi. The learned potential PET-MAD proposed forms at the interface from 66 starts. r²SCAN relaxed 6 of those forms, mostly the likeliest to be lowest. The perfect crystal, in a cell of 128 sites, was searched likewise. The potential also started the guest on the host's sites, with that atom pushed into a hole or onto the face, and in further holes. Forms that DFT found lower from those are included. Throughout, the perfect crystal included, the guest is an added atom. It may prefer another sort of site, which isn't compared here. A guest beside a vacancy wasn't tried, and a large one may lie lower there. Nor was it tried on the sites of the SiO2 or inside that, where it may lie lower. Relaxations ran to 0.015 eV/Å, looser than the program's default, on 3 k-points with a Gaussian smearing of 0.25 eV. Each energy is a single point on 18 k-points, at a smearing of 0.15 eV, with a search for lower electronic states, extrapolated to no smearing. In those the program solves a few k-points and interpolates to the rest, which isn't its default, and the search's trials take a coarser mesh. The other cells' meshes are about as dense. The other methods are such single points on r²SCAN's lowest structures, scaled to their own volume of CoSi: PBEsol (510 eV, lengths × 1.0007) and RPBE (510 eV, lengths × 1.0174). Neighbours are an element's atoms up to 1.25 times as far as its nearest. A segregation energy is a form's energy less that of the guest's lowest form in the perfect crystal, so a negative one means that the interface binds it. The perfect crystal's lowest form was also relaxed in r²SCAN in a cell of 432 sites. That changes its lowest energy by -0.20 eV in r²SCAN, and the segregation energies count from there. PBEsol and RPBE take r²SCAN's change. Whether the guest would dissolve or precipitate isn't tested.", "known_errors": "In our tests on 6 cases at interfaces, twice the area moved the lowest segregation energy by 0.04 eV on average (8% of the mean size, and at most 0.11 eV), and the change in the work of separation by 0.07 eV on average (8% of the mean size, and at most 0.18 eV). Harder searches on other potentials found a form over 0.05 eV lower, in the bulk or at the interface, in none of 20 random cases, and on the faces in 4 of 20. None of those tests had a compound wire or SiO2. An added guest in a conducting compound has many forms. ", "lab_check": "Too few measurements could be compared to pass or fail our segregation energies at interfaces. Against the only one, a loosely measured enthalpy at Al's interface with Al₂O₃, r²SCAN bound the guest too weakly, by 57% of the measured size.", "clean_interface": {"method": "r²SCAN", "surface_cells_of_wire_and_partner": [8, 7], "angle_between_their_shortest_lattice_vectors_deg": 0.0, "wire_strain_percent": 0, "partner_principal_strains_percent": [2.9, 1.8], "wire_thickness_A": 11.4, "partner_thickness_A": 11.0, "wire_atoms_in_a_full_layer": 32, "wire_atoms_added_at_the_interface": 2, "wires_outer_layers": [{"atoms": 34, "spacing_from_the_partners_first_layer_A": 1.99}], "pairs_across_the_interface": {"Co-O": {"shortest_A": 1.89, "within_2.3_A": {"pairs_per_nm2": 2.6, "mean_A": 2.13}}, "Co-Si": {"shortest_A": 3.05}, "Si-O": {"shortest_A": 1.63, "within_2.12_A": {"pairs_per_nm2": 9.1, "mean_A": 1.69}}, "Si-Si": {"shortest_A": 2.9}}, "work_of_separation_J_m2": 4.88, "parted_face": "The faces keep the interface's own arrangement or number of atoms, so they aren't both perfect.", "work_of_adhesion_against_a_perfect_face_J_m2": 4.32, "work_of_parting_one_layer_within_the_wire_J_m2": 3.19, "bonds_that_the_partners_bare_face_formed_A": {"O-O": [1.45, 1.45, 1.46, 1.61]}, "partner": "Every layer of it has distorted, by 0.24 to 0.76 Å.", "doubts": ["Some of these results are doubtful; see the notes after them."], "found_by": "learned potentials' searches over translations and the number of the wire's formula units, with the lowest forms relaxed in r²SCAN. The orientation and termination were chosen, and the interface was kept sharp.", "antisites": "The clean interface already has Si on a site of the crystal's Co (0.2 Å from the plane) and Co on a site of the crystal's Si (1.7 Å from the plane). Sites here are named by their atoms in the clean cell. So a guest or vacancy in such an atom's place is really on the other sublattice, and its binding includes that antisite's removal, while the other element in its place restores the crystal's order.", "notes_on_the_results": {"doubts": ["It has an electronic state 2.21 eV a cell below the one in which it was relaxed."]}}, "doubts": ["Some of these results are doubtful; see the notes after them."], "in_the_perfect_crystal": [{"form": "interstitial", "r²SCAN": {"nearest_site_of_the_clean_cell_A": 1.64, "guest_to_neighbours_A": {"Si": [1.95, 1.95, 1.95], "Co": [1.98, 1.98, 1.98, 2.08]}, "guest_Voronoi_volume_A3": 7.0, "largest_move_of_the_host_A": 0.31, "guest_Bader_charge_e": -1.66, "guest_Hirshfeld_moment_muB": 0.0}, "PBEsol": {"guest_Hirshfeld_moment_muB": 0.0}, "RPBE": {"guest_Hirshfeld_moment_muB": 0.0}}], "at_the_interface": [{"form": "interstitial, 1.9 Å from the plane", "such_places_per_nm2": 0.65, "r²SCAN": {"nearest_site_of_the_clean_cell_A": 2.04, "guest_to_neighbours_A": {"Co": [1.99, 2.08, 2.08, 2.09, 2.16], "Si": [2.33, 2.42, 2.44, 2.78, 2.79]}, "guest_Voronoi_volume_A3": 8.8, "largest_move_of_the_host_A": 0.31, "guest_Bader_charge_e": -0.27, "guest_Hirshfeld_moment_muB": 0.01, "segregation_energy_eV": -3.1}, "PBEsol": {"guest_Hirshfeld_moment_muB": 0.0}, "RPBE": {"guest_Hirshfeld_moment_muB": 0.01}}, {"form": "interstitial, 1.1 Å from the plane", "such_places_per_nm2": 0.65, "r²SCAN": {"nearest_site_of_the_clean_cell_A": 1.58, "guest_to_neighbours_A": {"Co": [1.92, 2.01, 2.01, 2.06], "Si": [2.03, 2.33, 2.51]}, "guest_Voronoi_volume_A3": 9.3, "largest_move_of_the_host_A": 0.61, "guest_Bader_charge_e": -0.79, "guest_Hirshfeld_moment_muB": 0.01, "segregation_energy_eV": -2.83}}, {"form": "on a site of Si, whose atom it has pushed into a hole, 1.3 Å from the plane", "such_places_per_nm2": 0.65, "r²SCAN": {"site_without_the_guest": {"neighbours": "5 Co at a mean 2.31 Å, 3 Si at a mean 2.58 Å and 2 O at a mean 3.05 Å", "Voronoi_volume_A3": 14.1}, "guest_to_the_pushed_atom_A": 2.56, "guest_off_that_site_A": 0.33, "guest_to_neighbours_A": {"Co": [2.03, 2.09, 2.15, 2.21, 2.34], "Si": [2.3, 2.41, 2.44, 2.56]}, "guest_Voronoi_volume_A3": 11.4, "largest_move_of_the_host_but_for_the_pushed_atom_A": 0.86, "guest_Bader_charge_e": -0.31, "guest_Hirshfeld_moment_muB": 0.06, "segregation_energy_eV": -2.69}}, {"form": "interstitial, 1.4 Å from the plane", "such_places_per_nm2": 0.65, "r²SCAN": {"nearest_site_of_the_clean_cell_A": 1.37, "guest_to_neighbours_A": {"Co": [1.85, 1.86, 2.05, 2.24], "Si": [2.1, 2.44]}, "guest_Voronoi_volume_A3": 10.6, "largest_move_of_the_host_A": 0.51, "guest_Bader_charge_e": -0.39, "guest_Hirshfeld_moment_muB": 0.04, "segregation_energy_eV": -2.62}}, {"form": "interstitial, 2.0 Å from the plane", "such_places_per_nm2": 0.65, "r²SCAN": {"nearest_site_of_the_clean_cell_A": 1.64, "guest_to_neighbours_A": {"Co": [1.96, 1.98, 1.99, 2.21], "Si": [1.99, 2.02, 2.09]}, "guest_Voronoi_volume_A3": 8.1, "largest_move_of_the_host_A": 0.45, "guest_Bader_charge_e": -1.36, "guest_Hirshfeld_moment_muB": 0.01, "segregation_energy_eV": -2.46}}, {"form": "interstitial, 2.3 Å from the plane", "such_places_per_nm2": 0.65, "r²SCAN": {"nearest_site_of_the_clean_cell_A": 1.03, "guest_to_neighbours_A": {"Co": [1.89, 1.97, 2.04, 2.14, 2.22], "Si": [2.06, 2.24]}, "guest_Voronoi_volume_A3": 8.0, "largest_move_of_the_host_A": 0.89, "guest_Bader_charge_e": -0.61, "guest_Hirshfeld_moment_muB": 0.0, "segregation_energy_eV": -2.03}}], "lowest_form": {"segregation_energy_eV": {"r²SCAN": -3.1, "PBEsol": -3.71, "RPBE": -3.13}, "agreement": "The methods agree on the sign. In r²SCAN, PBEsol and RPBE the interface binds the guest. They span 0.61 eV, or 16% of the largest."}, "cohesion": {"method": "The cell is parted between its two materials by 13 Å of vacuum, with a dipole correction, and relaxed. The change in the work of separation is the guest's energy on the faces less that in its lowest form at the interface (Rice and Wang's measure), so a positive one strengthens it and a negative one embrittles it. This is ideal brittle parting, with no plasticity, and it matters only as far as the guest gathers there. r²SCAN relaxed 8 of the potential's forms on the faces. The two materials stay joined at the cell's second interface.", "lab_check": "This sort missed its lab check, of the sign of a guest's effect on adhesion. With the guest in the lowest form that counted on either face, r²SCAN (in some cases r²SCAN+rVV10) had the right sign in 12 of 13 cases where it lowers a measured adhesion, and in 6 of 11 where it raises one (3 of 11 before we found values on oxides' faces unsound, and stopped counting them). With the guest kept on the wire's face those were 9 of 13 and 9 of 11. Most of the measurements are loose, and a bare face can be far more reactive than a real one.", "doubts": ["The bare oxygen-rich face is far more reactive than a real one, and the lowest way of pairing its oxygens wasn't searched for.", "Some of these results are doubtful; see the notes after them."], "with_the_guest_on_the_face_of_the_wire": {"form": "added, 2.3 Å beneath the outermost plane of the face of CoSi, near a site of Co, whose atom it has pushed out", "r²SCAN": {"site_without_the_guest": {"neighbours": "4 Si at a mean 2.36 Å and 5 Co at a mean 2.46 Å", "Voronoi_volume_A3": 11.6}, "guest_to_the_pushed_atom_A": 1.95, "guest_off_that_site_A": 0.6, "guest_to_neighbours_A": {"Co": [1.95, 2.12, 2.13, 2.17, 2.23, 2.25], "Si": [2.39, 2.41, 2.46, 2.78]}, "guest_Voronoi_volume_A3": 8.8, "largest_move_of_the_host_but_for_the_pushed_atom_A": 1.06, "guest_Bader_charge_e": -0.29, "guest_Hirshfeld_moment_muB": 0.05, "segregation_energy_eV": -3.22}, "PBEsol": {"guest_Hirshfeld_moment_muB": 0.01}, "RPBE": {"guest_Hirshfeld_moment_muB": 0.02}, "change_in_work_of_separation_eV_per_guest": {"r²SCAN": -0.12, "PBEsol": 0.42, "RPBE": 0.13}, "at_this_coverage": {"r²SCAN": {"J_m2": -0.01, "percent_of_the_clean_work": -0.3}}, "agreement": "The methods disagree on the sign. In r²SCAN it lowers the work of this parting, which may not be the easiest. In PBEsol and RPBE it raises the work of this parting, which may not be the easiest. They span 0.54 eV, or 129% of the largest."}, "with_the_guest_on_the_face_of_the_other_material": "No value is given. That parting may be the easier one.", "notes_on_the_results": {"doubts": ["In r²SCAN, PBEsol and RPBE, on the faces, the cell without the guest is magnetic, and the guest can change its moments.", "The clean CoSi parts more easily within itself, so this isn't where the joint would break, and its own atoms may also gain by staying on the other face.", "So its faces are metastable, and the value of a guest that disturbs them is unsure by up to about 1.7 eV."]}}, "structure": {"about": "The lowest form at the interface, relaxed in r²SCAN, in Å, from the guest outwards. The interface is normal to z.", "cell": [[8.764, 0.0, 0.0], [-4.382, 17.529, 0.0], [0.449, 0.479, 22.386]], "atoms": "B 0.00 0.00 0.00; Co 0.15 -1.95 0.42; Co 1.95 -0.20 0.68; Co 0.91 1.87 -0.06; Co -1.33 0.91 -1.33; Co -1.98 -0.31 0.82; Si -1.21 1.87 0.69; Si 0.52 -0.75 2.25; Si 0.83 0.93 -2.10; Co -0.08 -1.30 -2.13; Si 2.13 -1.28 -1.25; Si -2.17 -1.25 -1.24; O -0.91 -0.08 2.81; Si -1.74 -2.69 1.30; Co 3.09 0.92 -1.30; Si 2.99 1.84 0.96; Si 2.39 -2.60 0.98; Co -0.06 3.07 -2.19; Co -1.37 -3.56 -0.99; Co -3.54 1.78 0.04; Si 0.79 -3.39 -1.90; Si 0.05 3.96 0.09; O 1.29 -1.03 3.67; Si -2.21 3.12 -1.31; Co 2.13 -0.37 -3.42; Si 2.21 3.16 -1.32; Co -2.26 -0.40 -3.44; Si -1.39 1.76 -3.51; Si -3.57 0.91 -2.13; Si 4.26 -0.40 0.34; Co -3.55 -2.42 0.02; Si -0.01 -0.43 -4.28; Co 0.91 -4.32 0.23; Si -1.58 0.65 4.11; Si -1.40 -2.61 -3.40; Co -2.28 3.85 0.99; Si -3.36 2.27 2.19; Co 3.02 -3.42 -1.12; Co 2.18 4.13 0.89; O -2.70 1.67 3.55; O -2.01 -3.24 2.84; O 2.97 -2.72 2.55; Co 0.86 1.80 -4.39; Si 3.01 1.77 -3.52; Co 4.28 -1.29 -2.14; O 3.73 2.12 2.67; Co 0.86 -2.56 -4.31; Si 2.66 -1.88 3.91; O -0.46 1.48 4.90; O 1.86 3.94 2.76; Si 2.98 -2.62 -3.40; O -2.31 -0.46 5.00; Co -1.36 5.23 -1.18; Si 2.83 3.15 3.71; O 2.12 2.17 4.78; Co 2.13 3.99 -3.48; Co -2.27 4.00 -3.45; Si 0.80 5.30 -2.13; Co -4.43 3.06 -2.16; Si -0.01 3.93 -4.32; O -1.22 5.22 2.33; Co -1.32 0.87 -5.63; O -0.20 -3.56 4.68; Co -3.52 1.81 -4.38; O 3.89 -0.92 4.36; Si -1.32 -4.33 3.83; Si -4.44 3.96 0.20; Co -1.13 -5.82 0.54; Si 0.81 -5.57 2.07; Co -0.06 -5.67 -2.06; Si 0.90 1.73 5.74; Co -3.53 -2.55 -4.32; Si 4.37 -0.43 -4.29; O -0.69 -5.44 2.81; Si 2.10 -5.65 -1.28; Co 2.10 -4.73 -3.37; Si 2.19 -1.25 -5.67; Co 3.20 -5.28 0.61; Si -2.21 -1.24 -5.69; Co -2.27 -4.72 -3.39; Co 0.87 6.22 -0.07; Si -2.27 -5.72 -1.41; O 2.33 -2.88 5.13; Si -0.02 -4.79 -4.19; Si -1.24 6.21 0.92; Co 3.10 0.89 -5.64; Si 5.15 -3.44 -2.01; Co -0.07 -1.26 -6.50; O 1.29 0.36 6.49; Si 0.79 0.94 -6.56; Co -1.31 -3.49 -5.54; Si -3.56 5.29 -2.08; Si 0.92 -3.30 5.82; Si -3.79 -0.81 5.57; O 1.74 -5.61 3.42; Si 2.17 3.11 -5.72; Si -2.21 3.14 -5.71; O -2.22 4.56 4.75; Co -3.51 6.09 0.14; Co 1.07 -6.96 0.33; Si 5.33 -4.63 0.40; Si -1.61 5.75 3.84; O 0.41 -2.12 6.80; Si -1.40 6.13 -3.47; Co -0.08 3.08 -6.55; Co 3.07 -3.48 -5.56; Si -4.39 3.94 -4.31; Si 0.82 -3.43 -6.44; Co 4.27 -5.65 -2.08; O -2.29 -5.12 4.84; O 0.59 2.91 6.79; Si -3.55 0.96 -6.57; Co 0.84 6.18 -4.35; Si 0.75 -0.73 7.55; O -4.78 4.02 4.43; Si 4.35 -4.80 -4.23; Co -0.12 7.45 -2.14; O -3.41 2.86 6.36; Co -1.32 5.27 -5.60; Si -3.61 4.22 5.53; O -4.18 0.34 6.63; Co -5.70 5.26 -1.30; O -0.35 6.41 4.56; Si -2.26 7.46 -1.28; Si -1.38 -7.00 -3.43; Co 4.33 -1.28 -6.55; Si 2.25 7.57 -1.21; Co -1.42 -7.80 -1.22; Co 2.17 -0.38 -7.73; Si 0.78 -7.87 -1.85; Si -3.59 -3.42 -6.47; Co -2.19 -0.40 -7.87; O 1.21 -4.68 6.60; Si 3.19 -7.43 1.35; Si -1.41 1.76 -7.89; O -2.73 6.88 3.56; Co 0.86 -6.96 -4.29; Si 2.17 -5.62 -5.61; Si -2.23 -5.63 -5.60; Si 2.81 -6.61 4.11; Si -1.90 -7.97 1.16; O -0.57 -0.14 8.27; Si -0.02 8.29 0.22; Si 2.99 -6.98 -3.41; O 5.04 -2.25 6.27; Si -3.63 7.20 2.21; Si -1.38 -2.70 -7.81; Co -3.54 6.22 -4.36; O 3.95 -5.69 4.73; Si 0.78 5.31 -6.51; O 1.32 5.43 6.32; Co -4.44 3.10 -6.52; Si -3.83 1.71 7.42; Co -0.08 -5.65 -6.40; Si -5.77 6.25 0.78; Co 3.04 -7.90 -1.24; Co -2.30 8.25 0.77; Si 0.85 4.36 7.44; Co 5.16 -6.98 0.11; Si 3.02 1.77 -8.00; O 3.44 -7.57 2.98; Si 0.79 6.80 5.62; Co 0.84 -2.51 -8.48; O 1.93 -0.97 8.63; Co -4.43 7.40 -2.16; Si 3.02 -2.63 -7.97; O -2.57 1.56 8.42; Co 0.83 1.91 -8.70; O -2.17 -8.27 2.77; Co 2.11 4.00 -7.80; Co -2.18 4.08 -7.80; Si -5.80 6.15 -3.48; Si -3.56 5.34 -6.54; O 3.60 2.13 8.22; O 1.98 7.58 4.88; Si -0.29 -0.73 -9.19; O -5.08 7.13 3.03; Co 2.12 8.38 -3.40; Co 2.16 -4.75 -7.69; Co -2.25 -4.76 -7.66; O -2.59 -3.09 8.42; Co -2.31 8.40 -3.38; Si -0.01 8.34 -4.25; O -4.02 5.43 6.51; O 2.11 -7.52 5.24; Si -1.47 0.74 9.28; O -0.54 4.86 8.09; O 3.47 -3.10 8.25; Co -4.59 8.30 0.27; O -0.36 -8.29 4.66; Si 4.88 -3.29 7.48; Co -5.69 5.27 -5.61; Si 0.60 -5.71 7.68; Co 4.28 -5.67 -6.45; Co -3.54 1.97 -8.69; Si 5.16 -7.83 -2.05; Si 5.24 -5.73 5.68; Si -2.22 7.51 -5.66; Co -3.53 -2.52 -8.64; Si 2.15 7.52 -5.71; Co 5.22 -6.95 -4.31; O -0.71 -5.04 8.32; Co -1.32 -7.90 -5.58; O 2.01 4.23 8.56; O 4.93 -4.82 6.97; Si -4.38 -0.25 -8.80; Co -0.08 7.50 -6.46; Si 0.04 -4.70 -8.74; O 0.17 -7.10 6.95; Si -0.01 4.19 -9.06; Si 2.91 -2.03 9.34; Si 0.74 -8.12 5.83; Co 3.04 -7.88 -5.54; O 0.39 0.54 -10.09; Si -1.38 6.22 -7.89; Si 0.79 -7.80 -6.45; Si -1.54 -4.00 9.24; O -0.50 1.79 10.07; Si 2.98 3.16 9.30; O -0.52 -2.93 9.88; O 0.24 7.81 6.75; Si -4.42 8.33 -4.26; Si -1.37 -6.91 -7.81; Si -4.48 4.03 -8.66; O -2.20 -0.20 10.33; O -0.09 -1.92 -10.42; Co 0.87 6.37 -8.53; Si -3.77 6.75 7.40; O -0.07 2.98 -10.30; O 1.74 -6.02 8.78; O -3.30 7.98 6.48; O 4.21 -1.28 9.89; O 2.06 2.34 10.37; Si 4.35 -4.69 -8.74; Si -5.81 8.32 3.86; Si -1.44 5.63 9.18; Co -4.48 7.44 -6.58; Co 0.83 -6.83 -8.52; O -2.62 6.47 8.49; O 5.50 -7.24 6.22; Si 3.01 -7.05 -7.92; O 2.05 -2.80 10.48; O 4.02 -0.36 -10.40; O -3.38 -2.64 -10.48; O -3.44 2.17 -10.58; Si 0.65 2.17 11.11; O -0.16 -4.59 -10.38; Co -3.51 6.16 -8.87; O -2.05 4.57 10.21; Si 5.16 -7.85 -6.47; Si 0.54 -2.81 11.08; Si -5.76 6.14 -7.93; O 0.38 5.42 -10.23; Si -3.47 -0.93 11.04; Co -2.36 8.37 -7.71; O -2.36 -4.93 10.27; O -4.59 3.94 10.02; O 3.64 -7.75 8.08; O -5.15 7.16 8.12; O -4.20 4.68 -10.21; Si 2.91 -7.00 9.31; O -0.52 6.70 9.98; Co 5.24 -6.82 -8.45; Si 5.00 -8.27 7.38; O 4.02 -5.03 -10.34; Si -3.32 4.00 11.04; O 4.04 -6.18 10.09; Si -0.07 -8.92 -8.84; O 2.09 7.17 10.23; O 0.03 -7.66 -10.22; Si 0.67 7.03 10.99; O -0.40 -8.52 9.98; O 2.19 -8.10 10.27; Co -6.54 8.45 -7.88; O -4.06 7.53 -10.20; O -0.10 7.98 -10.68; Si 5.18 -5.60 11.05; O 6.20 -8.44 8.46; Si -5.88 8.12 9.19; Si 0.80 -8.32 11.04; O 5.42 -7.29 -10.45; Si 5.16 -8.73 -9.56"}, "notes_on_the_results": {"doubts": ["r²SCAN gives CoSi moments here that are probably that functional's error, and which have moved its values at such interfaces by up to about 30%. So the other methods are the better guide.", "In r²SCAN, PBEsol and RPBE, at the interface, the cell without the guest is magnetic, which may be an artefact."]}, "run_times": ["relaxations with the learned potential PET-MAD, which propose the guest's sites, 4 runs (128 to 281 atoms): 216 to 1,798 s each on 16 vCPUs (AMD EPYC, Intel Xeon).", "r²SCAN relaxation, 4 runs (128 to 129 atoms): 77 to 454 s each on 8 vCPUs (AMD EPYC).", "r²SCAN single point, with a search for lower electronic states, in the DFT code, 18 runs (128 to 282 atoms): 32 to 675 s each on one H200.", "r²SCAN single point, with a search for lower electronic states, in the DFT code (129 atoms): 434 s on 16 vCPUs (AMD EPYC).", "PBEsol stresses of the perfect crystal, for its lattice, in the DFT code (8 atoms): 11 s on 16 vCPUs (AMD EPYC).", "PBEsol single point, with a search for lower electronic states, in the DFT code (129 atoms): 253 s on 16 vCPUs (AMD EPYC).", "PBEsol single point, with a search for lower electronic states, in the DFT code, 4 runs (128 to 282 atoms): 22 to 109 s each on one H200.", "RPBE stresses of the perfect crystal, for its lattice, in the DFT code (8 atoms): 11 s on 16 vCPUs (AMD EPYC).", "RPBE single point, with a search for lower electronic states, in the DFT code (129 atoms): 272 s on 16 vCPUs (AMD EPYC).", "RPBE single point, with a search for lower electronic states, in the DFT code, 2 runs (128 to 282 atoms): 27 to 97 s each on one H100.", "r²SCAN relaxation, 18 runs (281 to 282 atoms): 17 to 235 s each on one H200.", "r²SCAN relaxation, 9 runs (281 to 282 atoms): 508 to 998 s each on 16 vCPUs (AMD EPYC).", "r²SCAN relaxation, in which at least one calculation stopped for want of memory: 3,009 s on 16 vCPUs (AMD EPYC).", "r²SCAN relaxation, 15 runs (281 to 433 atoms): 20 to 237 s each on one H100.", "PBEsol single point, with a search for lower electronic states, in the DFT code, 2 runs (281 to 282 atoms): 80 to 138 s each on one H100.", "RPBE single point, with a search for lower electronic states, in the DFT code, 4 runs (281 to 282 atoms): 36 to 115 s each on one H200.", "r²SCAN single point, with a search for lower electronic states, in the DFT code, 5 runs (129 to 433 atoms): 39 to 914 s each on one H100."]}